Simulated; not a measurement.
{"formula": "CrSbO4", "space_group": "I-4m2", "property": "magnetic ground state among collinear orders", "method": {"name": "r²SCAN+U (U = 1 eV on Cr)", "program": "dft", "known_error": "On oxides and halides with a U in our tests, it told rightly whether a magnet has a net moment or is an antiferromagnet in 158 of 184, missed measured ordered moments by 0.3 μB on average, and gave an order to 10 of 11 that really have none. Its competing phases and elements may have used any of our builds. Put on one zero, their energies agreed within 0.13 meV per atom in nine of ten, but about one magnetic run in fifty ended in another state."}, "notes": ["The moments are spins alone, and a site's is that within a sphere whose radius is about 0.4 of its atom's shortest bond.", "The values with spin–orbit coupling rest on a further run, with no atom moved and the spins started along c. All the others leave it out.", "In our tests on oxides, the gap in r²SCAN with a U missed measured ones by 0.5 eV on average, and was about as often too wide as too narrow."], "caution": "Some of these results are doubtful; see the notes after them.", "structure": {"cell": {"a": 3.913, "c": 9.465}, "sites": [["Cr", "2a", 0, 0, 0], ["Sb", "2c", 0, 0.5, 0.25], ["O", "4e", 0, 0, 0.2099], ["O", "4f", 0, 0.5, 0.0434]], "relaxed_in": "r²SCAN+U (U = 1 eV on Cr)", "starting_structure": "a calculated one from the Materials Project"}, "values": {"magnetic_order": "antiferromagnetic", "kind_of_order_is_decided_in_this_method": true, "net_moment_μB_per_formula_unit": 0.0, "site_moments_μB": {"Cr": [2.45, -2.45]}, "with_spin_orbit": {"sizes_of_spin_moments_μB": {"Cr": 2.45}}, "without_it_on_the_same_k_points": {"sizes_of_spin_moments_μB": {"Cr": 2.45}}, "list_of_orders": [{"order": "the ground state's order (spins opposed in none of the Cr–Cr pairs at 3.91 Å and all at 5.48 Å)", "energy_meV_per_magnetic_atom": -1.1}, {"order": "parallel spins", "energy_meV_per_magnetic_atom": 0}, {"order": "spins opposed in half of the Cr–Cr pairs at 3.91 Å and half at 5.48 Å", "energy_meV_per_magnetic_atom": 1.0}, {"order": "spins opposed in all of the Cr–Cr pairs at 3.91 Å and half at 5.48 Å", "energy_meV_per_magnetic_atom": 5.0}]}, "ground_state": {"method": "r²SCAN+U", "program": "dft", "energy_above_hull_meV_per_atom": 104}, "notes_on_the_results": {"notes": ["By their coarse meshes of k-points, the list's energies can be several meV off.", "The crystal lies 104 meV per atom above another structure of this formula, one built by analogy with a form of VSbO₄, in space group I4_1md.", "Spins are parallel out to 3.91 Å, and opposed in all of the Cr–Cr pairs at 5.48 Å and in none at 5.53 Å. The spins form alternating (001) layers, 4.7 Å apart. The pairs that O bridges at over 140° are Cr–O–Cr at 3.91 Å (156°), all parallel.", "This is the lowest state found from five collinear starts. The list's distances and energies, per Cr, are from rougher runs with fewer k-points, on the structure relaxed from parallel spins. With the full k-points, and relaxed only where that promised a gain, this state lies 1.1 meV per Cr below parallel spins. Relaxing this order promised next to no gain, so its structure is the one to which the parallel start relaxed. The list leaves out the state without moments, which lies at +2919."]}}